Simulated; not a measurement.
{"formula": "BaRhPt2Ga4", "space_group": "R-3m", "property": "Bader charges", "method": {"name": "r²SCAN, with Bader's analysis of the density", "program": "our DFT code", "known_error": "In our tests on over 100 crystals, our DFT code's and VASP's mean charges of an element differed by 0.01 e in the median, and by about 0.3 e at most, in perchlorates, where our DFT code's match a calculation with all the electrons."}, "notes": ["Sites are numbered by element in the order of the structure's list, and are given only where an element's atoms differ by 0.05 e or more.", "A Bader charge is not an oxidation state: in a salt it's usually smaller, and in an alloy it also counts how the atoms share the space.", "Our own script averages the atoms' charges, and gives any maximum of the density on a bond between two like atoms of a non-metal or metalloid to those atoms.", "Electrons between the atoms, as in an electride, count as an atom's unless the density has a maximum there.", "The values leave out spin–orbit coupling."], "structure": {"cell": {"a": 4.265, "c": 29.226}, "sites": [["Ba", "3a", 0, 0, 0], ["Rh", "3b", 0, 0, 0.5], ["Pt", "6c", 0, 0, 0.2264], ["Ga", "6c", 0, 0, 0.135], ["Ga", "6c", 0, 0, 0.4105]], "relaxed_in": "r²SCAN", "starting_structure": "a calculated one from the Alexandria database"}, "values": {"mean_charges_e": {"Ba": 1.22, "Rh": -0.52, "Pt": -1.21, "Ga": 0.43}, "charges_of_unlike_sites_e": {"Ga1": 0.73, "Ga2": 0.12}, "mean_basin_volumes_Å3": {"Ba": 28.5, "Rh": 15.9, "Pt": 23.7, "Ga": 15.4}}, "ground_state": {"method": "r²SCAN", "program": "our DFT code", "energy_above_hull_meV_per_atom": 82, "magnetic_order": "none"}, "run_times": {"this_property": ["Our DFT code, r²SCAN single point with Bader charges (8 atoms, 722 k-points): 25 s on 4 vCPUs (AMD EPYC)."]}}